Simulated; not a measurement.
{"formula": "Sc3Zr2TaN6", "space_group": "C2/m", "property": "band gap", "method": {"name": "HSE06, without phonons or spin–orbit coupling, but for the values that name the coupling", "program": "dft", "known_error": "In our tests HSE06 closed several narrow gaps, of up to 0.3 eV, and an optical one of 0.75 eV. A zero can also be false where the real crystal has a lower symmetry."}, "notes": ["The calculation keeps the crystal's symmetry, so it could miss a gap that needs orbitals or charges to order, or atoms to pair."], "structure": {"cell": {"a": 5.5, "b": 9.522, "c": 5.534, "beta": 109.4}, "sites": [["Sc", "2a", 0, 0, 0], ["Sc", "4g", 0, 0.3331, 0], ["Zr", "4h", 0, 0.167, 0.5], ["Ta", "2d", 0, 0.5, 0.5], ["N", "4i", 0.2567, 0, 0.749], ["N", "8j", 0.246, 0.3368, 0.7478]], "relaxed_in": "r²SCAN", "starting_structure": "a calculated one from the Alexandria database"}, "values": {"band_gap_eV": 0.0, "band_gap_with_spin_orbit_eV": 0.0}, "ground_state": {"method": "r²SCAN", "program": "dft", "energy_above_hull_meV_per_atom": 62, "band_gap_eV": 0.0, "band_gap_with_spin_orbit_eV": 0.0, "magnetic_order": "none"}, "notes_on_the_results": {"notes": ["When HSE06 is made self-consistent with spin–orbit coupling, there is still no gap."]}, "run_times": {"this_property": ["HSE06 single point with band energies (12 atoms, 5×5×5 k-mesh, bands at 9 k-points): 28 s on 16 vCPUs (AMD EPYC).", "HSE06 single point (12 atoms, 5×5×5 k-mesh): 27 s on 16 vCPUs (AMD EPYC).", "r²SCAN+SOC single point with band energies (12 atoms, 6×6×6 k-mesh, with a search for the band edges over many further k-points): 22 s on 16 vCPUs (AMD EPYC).", "HSE06+SOC single point with band energies (12 atoms, 5×5×5 k-mesh, bands at 3 k-points): 3.8 min on 16 vCPUs (AMD EPYC).", "Together these used 81 vCPU-minutes."]}}